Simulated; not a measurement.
{"series": "Core levels after adsorption of TiI4 on α-Al₂O₃(0001)", "what_changes": "how the surface is ended", "about": "These values are gathered from the members' own records, and the series may have further members that aren't given here. A pair of members is compared in the methods that have both. The methods disagree on it if two put it in opposite orders, each by more than any stated margin, and it's otherwise too close to tell if one is within that margin. Signs are counted likewise. A percentage is null where the mean size is within the margin. Agreement between methods doesn't show that they're right.", "quantities": [{"quantity": "Ti 2p3/2 binding energy from the clean face's vacuum level, in eV", "methods_and_checks": ["Plane-wave PAW DFT in VASP 6.6.1, as the difference of total energies with and without a core hole, corrected on a surface for the hole's periodic images. Each functional takes the same structure, which r²SCAN+rVV10 in our DFT code relaxed, mostly from a learned potential's proposal. Each element's binding energies are tied to one measured line, so the functionals' agreement on their size shows little, and it's their changes between members that test them. The runs have a frozen core, and on our test molecules r²SCAN's 2p shifts of Al, Si, P and S were on average 6 to 7% larger than all-electron PySCF's, by up to 0.6 eV, and some metals' were off by as large a share or more. A small shift whose initial- and final-state parts nearly cancel can be off by a larger one. A member with unlike atoms of an element gives the sort that its note names. Unless the quantity names an element, that atom can be of another element from one member to the next, as the one that binds comes first. Outside metals each face has its own zero, its vacuum level, so a change of binding energy between faces includes that of their potentials, and spectra wouldn't show it as it stands. Members can differ in their site and coverage, and their own records have the known errors."], "members": [{"member": "bare α-Al₂O₃(0001)", "note": "Its energy was slow to settle, probably as electrons drifted into a level that the hole pulls down, so every functional's value may include some or all of that transfer.", "HSE06": 462.61, "PBEsol": 462.09}, {"member": "hydroxylated α-Al₂O₃(0001), with 15.3 bridging OH per nm²", "note": "Its energy was slow to settle, probably as electrons drifted into a level that the hole pulls down, so every functional's value may include some or all of that transfer.", "r²SCAN": 461.3, "HSE06": 461.27, "PBEsol": 460.97}]}, {"quantity": "shift from free TiI4's Ti bonded to 4 I, in eV", "methods_and_checks": ["Plane-wave PAW DFT in VASP 6.6.1, as the difference of total energies with and without a core hole, corrected on a surface for the hole's periodic images. Each functional takes the same structure, which r²SCAN+rVV10 in our DFT code relaxed, mostly from a learned potential's proposal. Each element's binding energies are tied to one measured line, so the functionals' agreement on their size shows little, and it's their changes between members that test them. The runs have a frozen core, and on our test molecules r²SCAN's 2p shifts of Al, Si, P and S were on average 6 to 7% larger than all-electron PySCF's, by up to 0.6 eV, and some metals' were off by as large a share or more. A small shift whose initial- and final-state parts nearly cancel can be off by a larger one. A member with unlike atoms of an element gives the sort that its note names. Unless the quantity names an element, that atom can be of another element from one member to the next, as the one that binds comes first. Outside metals each face has its own zero, its vacuum level, so a change of binding energy between faces includes that of their potentials, and spectra wouldn't show it as it stands. Members can differ in their site and coverage, and their own records have the known errors."], "members": [{"member": "bare α-Al₂O₃(0001)", "note": "Its energy was slow to settle, probably as electrons drifted into a level that the hole pulls down, so every functional's value may include some or all of that transfer.", "HSE06": -0.47, "PBEsol": -0.72}, {"member": "hydroxylated α-Al₂O₃(0001), with 15.3 bridging OH per nm²", "note": "Its energy was slow to settle, probably as electrons drifted into a level that the hole pulls down, so every functional's value may include some or all of that transfer.", "r²SCAN": -1.84, "HSE06": -1.81, "PBEsol": -1.84}]}, {"quantity": "I 3d5/2 binding energy from the clean face's vacuum level, in eV", "methods_and_checks": ["Plane-wave PAW DFT in VASP 6.6.1, as the difference of total energies with and without a core hole, corrected on a surface for the hole's periodic images. Each functional takes the same structure, which r²SCAN+rVV10 in our DFT code relaxed, mostly from a learned potential's proposal. Each element's binding energies are tied to one measured line, so the functionals' agreement on their size shows little, and it's their changes between members that test them. The runs have a frozen core, and on our test molecules r²SCAN's 2p shifts of Al, Si, P and S were on average 6 to 7% larger than all-electron PySCF's, by up to 0.6 eV, and some metals' were off by as large a share or more. A small shift whose initial- and final-state parts nearly cancel can be off by a larger one. A member with unlike atoms of an element gives the sort that its note names. Unless the quantity names an element, that atom can be of another element from one member to the next, as the one that binds comes first. Outside metals each face has its own zero, its vacuum level, so a change of binding energy between faces includes that of their potentials, and spectra wouldn't show it as it stands. Members can differ in their site and coverage, and their own records have the known errors."], "members": [{"member": "bare α-Al₂O₃(0001)", "note": "", "r²SCAN": 624.68, "HSE06": 624.74, "PBEsol": 624.73}, {"member": "hydroxylated α-Al₂O₃(0001), with 15.3 bridging OH per nm²", "note": "", "r²SCAN": 622.82, "HSE06": 622.86, "PBEsol": 622.93}], "agreement": {"margin": 0.1, "all methods": {"on_each_member's_sign": {"agree": 2, "disagree": 0}, "on_each_pair's_order": {"agree": 1, "disagree": 0}}, "HSE06 against r²SCAN": {"on_each_member's_sign": {"agree": 2, "disagree": 0}, "on_each_pair's_order": {"agree": 1, "disagree": 0}, "mean_difference": 0.05, "mean_absolute_difference_as_percent_of_the_mean_size": 0.0, "mean_absolute_difference_in_changes_between_members_as_percent_of_their_mean_size": 1.1}, "PBEsol against r²SCAN": {"on_each_member's_sign": {"agree": 2, "disagree": 0}, "on_each_pair's_order": {"agree": 1, "disagree": 0}, "mean_difference": 0.08, "mean_absolute_difference_as_percent_of_the_mean_size": 0.0, "mean_absolute_difference_in_changes_between_members_as_percent_of_their_mean_size": 3.2}}}, {"quantity": "shift from free TiI4's I bonded to Ti, in eV", "methods_and_checks": ["Plane-wave PAW DFT in VASP 6.6.1, as the difference of total energies with and without a core hole, corrected on a surface for the hole's periodic images. Each functional takes the same structure, which r²SCAN+rVV10 in our DFT code relaxed, mostly from a learned potential's proposal. Each element's binding energies are tied to one measured line, so the functionals' agreement on their size shows little, and it's their changes between members that test them. The runs have a frozen core, and on our test molecules r²SCAN's 2p shifts of Al, Si, P and S were on average 6 to 7% larger than all-electron PySCF's, by up to 0.6 eV, and some metals' were off by as large a share or more. A small shift whose initial- and final-state parts nearly cancel can be off by a larger one. A member with unlike atoms of an element gives the sort that its note names. Unless the quantity names an element, that atom can be of another element from one member to the next, as the one that binds comes first. Outside metals each face has its own zero, its vacuum level, so a change of binding energy between faces includes that of their potentials, and spectra wouldn't show it as it stands. Members can differ in their site and coverage, and their own records have the known errors."], "members": [{"member": "bare α-Al₂O₃(0001)", "note": "", "r²SCAN": -1.47, "HSE06": -1.47, "PBEsol": -1.44}, {"member": "hydroxylated α-Al₂O₃(0001), with 15.3 bridging OH per nm²", "note": "", "r²SCAN": -3.33, "HSE06": -3.34, "PBEsol": -3.25}], "agreement": {"margin": 0.1, "all methods": {"on_each_member's_sign": {"agree": 2, "disagree": 0}, "on_each_pair's_order": {"agree": 1, "disagree": 0}}, "HSE06 against r²SCAN": {"on_each_member's_sign": {"agree": 2, "disagree": 0}, "on_each_pair's_order": {"agree": 1, "disagree": 0}, "mean_difference": -0.005, "mean_absolute_difference_as_percent_of_the_mean_size": 0.2, "mean_absolute_difference_in_changes_between_members_as_percent_of_their_mean_size": 0.5}, "PBEsol against r²SCAN": {"on_each_member's_sign": {"agree": 2, "disagree": 0}, "on_each_pair's_order": {"agree": 1, "disagree": 0}, "mean_difference": 0.055, "mean_absolute_difference_as_percent_of_the_mean_size": 2.3, "mean_absolute_difference_in_changes_between_members_as_percent_of_their_mean_size": 2.7}}}, {"quantity": "shift from the substrate's own line, of a surface atom that the species has changed, in eV", "methods_and_checks": ["Plane-wave PAW DFT in VASP 6.6.1, as the difference of total energies with and without a core hole, corrected on a surface for the hole's periodic images. Each functional takes the same structure, which r²SCAN+rVV10 in our DFT code relaxed, mostly from a learned potential's proposal. Each element's binding energies are tied to one measured line, so the functionals' agreement on their size shows little, and it's their changes between members that test them. The runs have a frozen core, and on our test molecules r²SCAN's 2p shifts of Al, Si, P and S were on average 6 to 7% larger than all-electron PySCF's, by up to 0.6 eV, and some metals' were off by as large a share or more. A small shift whose initial- and final-state parts nearly cancel can be off by a larger one. A member with unlike atoms of an element gives the sort that its note names. Unless the quantity names an element, that atom can be of another element from one member to the next, as the one that binds comes first. Outside metals each face has its own zero, its vacuum level, so a change of binding energy between faces includes that of their potentials, and spectra wouldn't show it as it stands. Members can differ in their site and coverage, and their own records have the known errors."], "members": [{"member": "bare α-Al₂O₃(0001)", "note": "1s of surface O bonded to 3 Al, and to Ti of the species; the mean of 1 at 0.64 and 2 at 0.85 in r²SCAN; its own record has a doubt; its sort is unchecked against measurements", "r²SCAN": 0.78, "HSE06": 0.86, "PBEsol": 0.73}, {"member": "hydroxylated α-Al₂O₃(0001), with 15.3 bridging OH per nm²", "note": "1s of surface O bonded to H and 2 Al, and to Ti of the species; its sort is unchecked against measurements", "r²SCAN": 1.72, "HSE06": 1.77, "PBEsol": 1.59}], "agreement": {"margin": 0.1, "all methods": {"on_each_member's_sign": {"agree": 2, "disagree": 0}, "on_each_pair's_order": {"agree": 1, "disagree": 0}}, "HSE06 against r²SCAN": {"on_each_member's_sign": {"agree": 2, "disagree": 0}, "on_each_pair's_order": {"agree": 1, "disagree": 0}, "mean_difference": 0.065, "mean_absolute_difference_as_percent_of_the_mean_size": 5.2, "mean_absolute_difference_in_changes_between_members_as_percent_of_their_mean_size": 3.2}, "PBEsol against r²SCAN": {"on_each_member's_sign": {"agree": 2, "disagree": 0}, "on_each_pair's_order": {"agree": 1, "disagree": 0}, "mean_difference": -0.09, "mean_absolute_difference_as_percent_of_the_mean_size": 7.2, "mean_absolute_difference_in_changes_between_members_as_percent_of_their_mean_size": 8.5}}}]}